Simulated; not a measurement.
{"formula": "BaCaCdSb2", "space_group": "Cmc2_1", "property": "piezoelectric response", "method": {"name": "r²SCAN+rVV10, from the Berry phases and stresses of strained cells, the Born charges and the vibrations at Γ, at 0 K, with the response to a field in r²SCAN", "program": "dft", "known_error": "In our tests of r²SCAN on three crystals like wurtzite, d₃₃ was 2 to 20% from the measured one, and a soft crystal's coefficients, or those whose electrons' and atoms' parts largely cancel, can be much further off."}, "notes": ["The coefficients are the independent ones of one domain, in Voigt's notation, with x along a and y in the plane of a and b. e is for a held strain, and d for a free crystal. Both change sign in the inverted crystal.", "The values leave out spin–orbit coupling.", "The remaining notes are on the crystal's structure and ground state.", "Without spin–orbit coupling, a narrow gap in r²SCAN+rVV10 of a compound of Sb, Te, Hg or Tl can be too wide as well as too narrow.", "With spin–orbit coupling a gap in r²SCAN+rVV10 is usually too narrow, so it needn't be nearer the real one than the gap without."], "values": {"largest_longitudinal_e_C_per_m2": 0.38, "largest_longitudinal_d_pC_per_N": 8.0, "largest_shear_d_pC_per_N": 16.1, "size_of_hydrostatic_d_pC_per_N": 0.2, "largest_longitudinal_g_mV_m_per_N": 46.9, "largest_thickness_coupling_k2_percent": 1.4, "largest_shear_thickness_coupling_k2_percent": 3.5, "largest_clamped_film_e31f_C_per_m2": 0.56, "largest_harvesting_figure_GPa": 1.9, "e_C_per_m2": {"e15": 0.08, "e24": 0.23, "e31": 0.06, "e32": 0.46, "e33": -0.38}, "d_pC_per_N": {"d15": 3.1, "d24": 13.1, "d31": -1.2, "d32": 9.0, "d33": -8.0}, "elastic_constants_GPa": {"C11": 88.2, "C12": 35.6, "C13": 19.1, "C22": 70.1, "C23": 16.1, "C33": 63.1, "C44": 17.6, "C55": 24.9, "C66": 38.4}}, "structure": {"cell": {"a": 4.733, "b": 18.704, "c": 7.415}, "sites": [["Ba", "4a", 0, 0.1978, 0], ["Ca", "4a", 0, 0.0206, 0.3007], ["Cd", "4a", 0, 0.406, 0.132], ["Sb", "4a", 0, 0.1663, 0.5169], ["Sb", "4a", 0, 0.4413, 0.5195]], "relaxed_in": "r²SCAN+rVV10", "starting_structure": "a calculated one from the Open Quantum Materials Database"}, "ground_state": {"method": "r²SCAN+rVV10", "program": "dft", "energy_above_hull_meV_per_atom": 0, "magnetic_order": "none"}, "notes_on_the_results": {"notes": ["The longitudinal e is largest in size along c, at −0.38 C/m². Of that, −0.18 comes from the electrons with the atoms held, and −0.20 from the atoms' shifts, to which the vibration at 75 cm⁻¹ (59% Sb, 21% Cd and 12% Ca, by kinetic energy) gives −0.22.", "A plate's most nearly longitudinal thickness vibration has a coupling k² of up to 1.4%, with the plate's normal along c. Along it, the static permittivity with the cell held is 18.5, and the stiffness against stretching is 63 GPa. A shear thickness vibration's k² is up to 3.5%, with the normal along (x, y, z) = (0.00, 0.51, 0.86). Its motion is along (x, y, z) = (0.00, 0.88, −0.47), with an e of 0.37 C/m² in size and a stiffness at zero field of 23.4 GPa. The static permittivity along that normal is 18.5.", "In a film that its substrate holds in the plane, the transverse coefficient e₃₁,f, which is the charge on its faces for a stretch in the plane, is up to 0.56 C/m² in size, with the film's normal along c. With that normal, e₃₁,f is +0.56 C/m² for a stretch along (x, y, z) = (0.00, 1.00, 0.00), against +0.18 for one across that. Of the +0.56, +0.11 comes from the electrons with the atoms held, and +0.45 from the atoms' shifts, to which the vibration at 54 cm⁻¹ (62% Ba, 21% Sb and 15% Cd, by kinetic energy) gives +0.25. The harvesting figure e₃₁,f²/ε is up to 1.9 GPa, with the normal along c, where the film's relative permittivity is 18.8.", "In size, the largest longitudinal d is 8.0 pC/N, along c. The largest voltage coefficient g of a plate with electrodes on its faces, which is d over the free crystal's permittivity, both along its normal, is 46.9 mV m/N, along c. The largest shear coefficient of any cut is 16.1 pC/N in size, with the field along (x, y, z) = (0.00, 0.51, 0.86), and the shear in a plane that contains the field. The hydrostatic coefficient, which is the polarisation that an equal pressure on all sides gives, is 0.2 pC/N in size. For a field along the polar axis, in whichever sense gives the larger result, the least of the three principal strain coefficients is −8.0 pC/N."]}, "run_times": {"this_property": ["r²SCAN+rVV10 finite-difference Γ-point phonons with their ground state (10 atoms, 80 k-points): 2.5 min on 16 vCPUs (Intel Xeon).", "r²SCAN DFPT permittivity and Born charges with their ground state (10 atoms, 80 k-points, 270-point k-mesh for the density and further k-points of its own for the field's response): 4.1 min on 16 vCPUs (Intel Xeon).", "r²SCAN+rVV10 single point with Berry-phase polarisation, 7 runs (10 atoms, 600 k-points): 31 to 80 s each on 16 vCPUs (Intel Xeon), summing to 7.2 min.", "Together these used 3.7 vCPU-hours."]}}